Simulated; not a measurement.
{"formula": "TaNi3Pt4", "space_group": "I4/mmm", "property": "surface energy and work function", "of": {"face": "(1 0 1)", "terminations": ["Pt, with Ta at 0.47 Å beneath it as cut", "Ni, with Pt at 0.45 Å, Ni at 0.92 Å, Pt at 1.40 Å and Ni at 1.84 Å beneath it as cut"]}, "method": {"name": "r²SCAN on a slab", "program": "dft", "known_error": "In our r²SCAN tests on four faces of Fe and Ni, work functions were 0.25 to 1.0 eV too low, and Fe's mean surface energy matched measurement; other magnets' are untested."}, "notes": ["Those differ slightly, which adds to the error of any difference between the runs, and can by itself fail a check.", "The surface stress is rough: in our test on one face of a metal, it went from 0.8 to 1.9 N/m with the mesh and the thickness.", "The moments are sizes, for each element's outermost atoms, however deep those lie. Each is within a sphere whose radius is about 0.4 of its atom's shortest bond, so a change in that bond at the face changes the value by that alone.", "The slab's two sides differ, so its energy and stress are their means, and any pair of numbers is in the order of the terminations.", "The slab is bare and stoichiometric. A learned potential (PET-OMat) chose its cut and starting positions, from which r²SCAN relaxed it, with its middle held. A reconstruction may have been missed, and no other thickness was tried.", "The values leave out spin–orbit coupling.", "The remaining notes are on the crystal's structure and ground state.", "r²SCAN can give a metal moments that are too large, or that the real one lacks, and can choose the wrong order."], "caution": "Some of these results are doubtful; see the notes after them.", "structure": {"cell": {"a": 3.867, "c": 14.806}, "sites": [["Ta", "2a", 0, 0, 0], ["Ni", "2b", 0, 0, 0.5], ["Ni", "4e", 0, 0, 0.2535], ["Pt", "8g", 0, 0.5, 0.1267]], "relaxed_in": "r²SCAN", "starting_structure": "a calculated one from the Alexandria database", "slab": {"atoms": 48, "thickness_A": 11.2, "surface_cell": {"a": 7.73, "b": 7.89, "gamma": 104.1}}}, "values": {"mean_surface_energy_J_per_m2": 2.49, "work_function_eV": [4.92, 4.63], "mean_tensile_surface_stress_averaged_over_directions_N_per_m": 1.9, "outer_atoms_move_out_from_slab_middle_A": [{"Pt": -0.02}, {"Ni": -0.22}], "moment_within_spheres_of_topmost_atoms_μB": [{"Ni": 0.88}, {"Ni": 1.0}], "their_moment_within_spheres_in_the_crystal_μB": [{"Ni": 0.83}, {"Ni": 0.83}]}, "ground_state": {"method": "r²SCAN", "program": "dft", "energy_above_hull_meV_per_atom": 29, "magnetic_order": "antiferromagnetic", "kind_of_order_is_decided_in_this_method": false}, "notes_on_the_results": {"notes": ["The slab was started in the crystal's magnetic order, and no other was tried, but the spins of some Ni atoms near a face turned over.", "The cut breaks 27.0 Ni–Pt (2.62 to 2.69 Å), 13.5 Pt–Pt (2.73 to 2.74 Å), 6.8 Ni–Ni (2.73 to 2.74 Å), 6.8 Ta–Ni (2.73 to 2.74 Å) and 6.8 Ta–Pt (2.69 Å) bonds per nm², for the two new faces together.", "Another cut of this face gives 2.46 J/m².", "The remaining notes are on the crystal's structure and ground state.", "The magnetic order is undecided, since the lowest states are too close to rank with confidence.", "In its magnetic order, a distortion strains the crystal by up to 0.3%, which is averaged out in the structure that is given."]}, "run_times": {"this_property": ["The learned potential PET-OMat, first guess at the structure, which DFT may not use (16 atoms): 8 s on 4 vCPUs (Intel Xeon).", "The learned potential PET-OMat, screening and relaxations of candidate slabs, 3 runs (at most 96 atoms): from 45 s (1 face) to 3.6 min (13 faces) on 16 vCPUs (AMD EPYC), summing to 5.2 min.", "r²SCAN relaxation in a fixed cell (48 atoms, 28 k-points, spin-polarised, cell with vacuum, 5 steps): 15 min on 16 vCPUs (AMD EPYC).", "r²SCAN relaxation in a fixed cell (32 atoms, 49 k-points, spin-polarised, cell with vacuum, 4 steps): 7 s on one H100 GPU.", "r²SCAN single point, 3 runs (spin-polarised): from 79 s (16 atoms, 900 k-points) to 7.1 min (48 atoms, 60 k-points, cell with vacuum) on 16 vCPUs (AMD EPYC), summing to 11 min.", "r²SCAN single point (32 atoms, 100 k-points, spin-polarised, cell with vacuum): 9 s on one H100 GPU.", "r²SCAN relaxation in a fixed cell, with its SCF unconverged (48 atoms, 25 k-points, spin-polarised, cell with vacuum): 71 min on 16 vCPUs (Intel Xeon).", "r²SCAN relaxation in a fixed cell (48 atoms, 25 k-points, spin-polarised, cell with vacuum, 5 steps): 2.3 h on 32 vCPUs (Intel Xeon).", "r²SCAN single point, 3 runs (spin-polarised): from 2.1 min (16 atoms, 882 k-points) to 5.6 min (48 atoms, 49 k-points, cell with vacuum) on 16 vCPUs, summing to 12 min.", "r²SCAN relaxation in a fixed cell (48 atoms, 25 k-points, spin-polarised, cell with vacuum, 5 steps): 10 min on 16 vCPUs (Intel Xeon).", "Together these used 106 vCPU-hours and 16 s of an H100.", "These runs were for 4 cuts of its faces together."]}}